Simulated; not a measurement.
{"formula": "Sr2CuGe2O7", "space_group": "P-42_1m", "property": "electronic permittivity and Born charges", "method": {"name": "HSE06 perturbation theory, with the ions held, on the structure from r²SCAN, in its magnetic order", "program": "dft", "known_error": "In our tests of HSE06 on 15 magnetic insulators, beside four in which it gave no value or didn't finish, the electronic permittivity was typically 6% from the measured one, and no crystal's mean error was much over 10%, except in two compounds of Eu, whose values were 20 and 51% too high."}, "notes": ["The indices and the reflectance, at normal incidence, hold well below the gap and above the vibrations, and the polarisability is by Clausius and Mossotti's relation. A single permittivity is a mean over directions, and the single index and the reflectance follow from the mean electronic permittivity. The principal indices are listed lowest first, and the birefringence is their spread.", "Tensors have x along a and y in the plane of a and b, and a Born tensor is that of the atom at its site's listed position, with a row for each direction of the field. An element's sites are numbered in the structure's order.", "The structure's stability wasn't tested in HSE06.", "The remaining notes are on the crystal's structure and ground state.", "r²SCAN can choose the wrong magnetic order, or give one to a crystal that really has none."], "caution": "Some of these results are doubtful; see the notes after them.", "structure": {"cell": {"a": 8.295, "c": 5.209}, "sites": [["Sr", "4e", 0.1652, 0.6652, 0.4906], ["Cu", "2a", 0, 0, 0], ["Ge", "4e", 0.3595, 0.8595, 0.033], ["O", "2c", 0, 0.5, 0.8281], ["O", "4e", 0.3656, 0.8656, 0.7025], ["O", "8f", 0.0852, 0.1809, 0.8131]], "relaxed_in": "r²SCAN", "starting_structure": "a calculated one from the Materials Project"}, "values": {"electronic_permittivity": 3.04, "refractive_index": 1.74, "principal_refractive_indices": [1.71, 1.76, 1.76], "birefringence": 0.05, "reflectance_below_the_gap": 0.073, "electronic_polarisability_Å3_per_formula_unit": 17.3, "electronic_permittivity_tensor": [[3.1, 0, 0], [0, 3.1, 0], [0, 0, 2.92]], "born_charges_e": [{"site": "Sr", "mean": 2.49, "tensor": [[2.43, 0.27, -0.08], [0.27, 2.43, -0.08], [-0.04, -0.04, 2.61]]}, {"site": "Cu", "mean": 2.32, "tensor": [[2.75, -0.02, 0], [0.02, 2.75, 0], [0, 0, 1.46]]}, {"site": "Ge", "mean": 3.05, "tensor": [[3.18, -0.02, -0.03], [-0.02, 3.18, -0.03], [-0.01, -0.01, 2.8]]}, {"site": "O1", "mean": -2.07, "tensor": [[-2.27, 0.81, 0], [0.81, -2.27, 0], [0, 0, -1.67]]}, {"site": "O2", "mean": -1.77, "tensor": [[-1.6, -0.09, 0.01], [-0.09, -1.6, 0.01], [0.02, 0.02, -2.12]]}, {"site": "O3", "mean": -1.95, "tensor": [[-1.68, -0.48, 0.18], [-0.49, -2.56, 0.09], [0.12, 0.04, -1.6]]}]}, "ground_state": {"method": "r²SCAN", "program": "dft", "energy_above_hull_meV_per_atom": 49, "magnetic_order": "antiferromagnetic"}, "notes_on_the_results": {"notes": ["Where the gap without exact exchange is narrow or closed, as it is here, HSE06's electronic permittivity can be far off.", "The remaining notes are on the crystal's structure and ground state.", "Without a U, the gap in r²SCAN of a compound with moments on an open d shell can be several times too narrow."]}, "run_times": {"this_property": ["HSE06 single point (24 atoms, 24 k-points, spin-polarised): 70 s on 16 vCPUs (AMD EPYC).", "HSE06 DFPT permittivity and Born charges with their ground state (24 atoms, 24 k-points, spin-polarised): 29 min on 32 vCPUs (AMD EPYC).", "Together these used 16 vCPU-hours."]}}